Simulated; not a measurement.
{"formula": "Mg2InSb2", "space_group": "P-3m1", "property": "relaxed structure and formation energy", "method": {"name": "r²SCAN+rVV10", "program": "dft"}, "notes": ["A learned potential took the relaxation's first steps, and DFT finished it. No distortion of lower symmetry was looked for, except any that an order of spins or orbitals brings, so the crystal may be unstable against one.", "The values with spin–orbit coupling rest on a further run, with no atom moved. All the others leave it out.", "The hull is built from a list of measured and predicted phases of these elements, in the same method. Most of those were relaxed by a learned potential and then loosely by DFT, which in a few left the potential's cell as it was.", "The states at the Fermi level are averaged over about 0.1 eV.", "The formation energy is relative to hcp Mg, fcc In and rhombohedral Sb.", "Our list of phases has no other structure of this formula, so none was compared."], "structure": {"cell": {"a": 4.615, "c": 7.484}, "sites": [["Mg", "2d", "1/3", "2/3", 0.3716], ["In", "1a", 0, 0, 0], ["Sb", "2d", "1/3", "2/3", 0.7623]], "relaxed_in": "r²SCAN+rVV10", "before_relaxation": {"source": "a calculated one from the Alexandria database", "space_group": "P-3m1", "cell": {"a": 4.664, "c": 7.61}, "sites": [["Mg", "2d", "1/3", "2/3", 0.3727], ["In", "1a", 0, 0, 0], ["Sb", "2d", "1/3", "2/3", 0.7612]]}}, "values": {"formation_energy_eV_per_atom": -0.288, "energy_above_hull_meV_per_atom": 94, "cohesive_energy_eV_per_atom": 2.66, "band_gap_eV": 0.0, "states_at_fermi_level_per_eV_per_atom": 0.32, "unenhanced_sommerfeld_coefficient_mJ_per_K2_per_mol_of_atoms": 0.76, "density_g_per_cm3": 4.89, "volume_Å3_per_atom": 27.61, "magnetic_order": "none", "formation_energy_with_spin_orbit_eV_per_atom": -0.288, "band_gap_with_spin_orbit_eV": 0.0, "states_at_fermi_level_with_spin_orbit_per_eV_per_atom": 0.33, "dimensions_of_bonding": 3, "is_polar": false, "nearest_neighbours_Å": {"Mg–Sb": 2.85, "In–Sb": 3.2}, "neighbours": {"Mg": "4 Sb (3 at 2.85 and 1 at 2.92 Å) and 3 Mg at 3.29 Å", "In": "6 Sb at 3.20 Å [octahedron]", "Sb": "4 Mg (3 at 2.85 and 1 at 2.92 Å) and 3 In at 3.20 Å"}, "shortest_distances_of_other_pairs_Å": {"Mg–In": 3.85}, "lowest_mixture_of_other_formulas": [{"formula": "Mg3Sb2", "space_group": "Ia-3", "share_of_atoms": 0.667, "formation_energy_eV_per_atom": -0.492, "structure_is_from": "the Materials Project"}, {"formula": "InSb", "space_group": "F-43m", "share_of_atoms": 0.267, "formation_energy_eV_per_atom": -0.201, "structure_is_from": "the Materials Project"}, {"formula": "In", "share_of_atoms": 0.067}], "energy_above_that_mixture_meV_per_atom": 94}, "notes_on_the_results": {"notes": ["The Mg₃Sb₂ in the mixture lies 7 meV per atom below its usual form, which is in space group P-3m1 (COD 1539534).", "No lower state came from starting with parallel or opposed spins."], "on_the_method": {"known_error": "On compounds with a large volume per atom in our tests, it missed measured formation enthalpies by 0.06 eV per atom and volumes by 1.7% on average. Its competing phases and elements may have used any of our builds. Put on one zero, their energies agreed within 0.13 meV per atom in nine of ten, but about one magnetic run in fifty ended in another state."}}, "run_times": {"relaxation_and_ground_state": ["The learned potential PET-MAD, first guess at the structure, which DFT may not use (5 atoms): 11 s on 4 vCPUs (Intel Xeon).", "r²SCAN+rVV10 single point, 6 runs: from 7 s (5 atoms, 75 k-points, spin-polarised) to 21 s (5 atoms, 847 k-points) on 4 vCPUs (Intel Xeon), summing to 79 s.", "r²SCAN+rVV10 single point, 2 runs (10 atoms, 144 k-points, spin-polarised, light settings): 7 to 15 s each on 16 vCPUs (Intel Xeon).", "r²SCAN+rVV10 relaxation (5 atoms, 320 k-points, 5 steps): 18 s on 4 vCPUs (Intel Xeon).", "r²SCAN+rVV10 single point with band energies (5 atoms, 450 k-points, bands at 207 k-points): 6 s on 16 vCPUs (AMD EPYC).", "r²SCAN+rVV10 single point with density of states (5 atoms, 196 k-points, 1,568-point k-mesh for the density of states): 13 s on 4 vCPUs (Intel Xeon).", "r²SCAN+rVV10+SOC single point with density of states (5 atoms, 196 k-points, 1,568-point k-mesh for the density of states): 10 s on 16 vCPUs (AMD EPYC).", "Together these used 18 vCPU-minutes."]}}